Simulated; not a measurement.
{"formula": "Mo3Si", "space_group": "Pm-3n", "property": "barrier to an atom's migration", "of": {"atom": "Mo", "mechanism": "vacancy", "path": "the easiest that leads in all three directions"}, "method": {"name": "r²SCAN in a supercell, on paths from nudged elastic bands in the learned potential PET-MAD", "program": "The DFT code, with UPET 0.3.1 and ASE 3.30 for the paths"}, "notes": ["The barrier is the least energy, above the lowest form of one isolated vacancy, at which the hops that were found join into one network in three directions. The energy to make the vacancy, its binding to other defects, and zero-point motion are left out.", "The supercell has 64 atoms and repeats every 9.8 Å, with the crystal's lattice held. The vacancy is neutral, since the crystal is a metal.", "The potential's own values and the size corrections come from structures that the learned potential PET-MAD relaxed and DFT didn't. The potential was trained on r²SCAN.", "Only hops between Mo's own sites were tried, though in an alloy a path through another element's may be lower.", "Each energy has its own size correction, for the strain between the defect and its periodic copies, which the potential finds in a cell of 256 atoms.", "The search follows a limited number of forms and hops, and can miss a lower path.", "Fixed settings of the search for hops, unless a run says otherwise: BFGS relaxes the defect's forms to 0.015 eV/Å or for 150 steps, whichever comes first. A band starts with 5 to 9 images between its ends, and has springs of 1 eV/Å² and the improved tangent. FIRE moves it to 0.3 eV/Å or for 25 steps, and then, with its top image climbing and looser limits for the others, to 0.04 eV/Å or for 80 steps. A band that passes a resting place is split there. A top image that hasn't settled is then moved on its own, by BFGS. A hop is given up if its ends relax to other places, if over 0.12 eV/Å is left on its top image, or if an atom jumps over 2.2 Å between images. In a larger cell BFGS relaxes each form and saddle to 0.01 eV/Å or for 110 steps, with a saddle kept from moving along its band. Any band still running 120 minutes into the search is stopped, and so is any relaxation at 180 minutes.", "Fixed settings of DFT's correction of a hop: it takes up to 10 quasi-Newton steps, which start from the potential's force constants and move no atom over 0.2 Å. They end once the next is predicted to change the energy by under 0.02 eV, or 0.06 after the last that is allowed, and that change is added. A saddle whose first forces reach 0.15 eV/Å (rms) is also tested by a step off it, if any step is left."], "structure": {"cell": {"a": 4.885}, "sites": [["Mo", "6c", 0.25, 0, 0.5], ["Si", "2a", 0, 0, 0]], "relaxed_in": "r²SCAN", "starting_structure": "a measured one from the Crystallography Open Database"}, "values": {"barrier_in_all_three_directions_eV": 3.23, "hops_calculated_in_DFT": [{"between": "two Mo sites", "length_Å": 2.99, "direction": "along ⟨211⟩", "saddle_above_the_lowest_form_eV": 3.23}], "neighbours_of_the_moving_atom": {"at_the_limiting_saddle": "2 Si at 2.45 Å and 3 Mo at 2.47 to 2.57 Å", "nearest_other_atom_there": "Mo at 3.03 Å", "nearest_Si_there_had_they_not_moved": "2.21 Å", "nearest_Si_when_it_is_on_its_lattice_site": "4 at 2.73 Å"}, "size_correction_in_the_barrier_eV": 0.04, "by_the_learned_potential_alone": {"barrier_in_all_three_directions_eV": 2.92, "energies_along_the_limiting_hop_without_size_correction_eV": [0.0, 0.95, 2.39, 2.88, 2.26, 0.9, 0.0], "limiting_hop_bows_by_Å": 0.3}}, "ground_state": {"method": "r²SCAN", "program": "dft", "energy_above_hull_meV_per_atom": 0, "magnetic_order": "none"}, "notes_on_the_results": {"notes": ["On the potential's vacancy and saddle, r²SCAN found forces of 0.14 eV/Å (rms). Relaxing them in r²SCAN moved atoms by up to 0.04 Å. That took 1 step for the vacancy and 1 step for the saddle.", "The easiest path, which crosses the crystal along ⟨100⟩, or along a like direction in a separate row, takes 1.48 eV, by a calculation that rests partly on structures which only the potential relaxed.", "In the supercell the potential has 1.67 eV for the saddle that limits its own easiest path, and on the same structures, with no atom moved, a second potential, PET-OMat, has 1.54 eV."]}, "run_times": {"this_property": ["The learned potential PET-MAD, relaxations and nudged elastic bands for a vacancy's hops (63 atoms, at least 2 paths, minima and saddles relaxed again with 255 atoms): 73 s on 16 vCPUs (Intel Xeon).", "The learned potential PET-MAD, finite-difference Hessian to precondition DFT's steps, 2 runs (63 atoms): 35 to 38 s each on 4 vCPUs (AMD EPYC).", "r²SCAN single point, 5 runs (63 atoms, 54 k-points): 45 s to 4.3 min each on 16 vCPUs, summing to 9.1 min.", "Together these used 2.8 vCPU-hours."]}}